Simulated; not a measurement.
{"formula": "C12H14N4O4", "space_group": "Fdd2", "property": "Bader charges", "method": {"name": "r²SCAN+rVV10, with Bader's analysis of the density", "program": "our DFT code", "known_error": "In our tests on over 100 crystals, our DFT code's and VASP's mean charges of an element differed by 0.01 e in the median, and by about 0.3 e at most, in perchlorates, where our DFT code's match a calculation with all the electrons."}, "notes": ["Sites are numbered by element in the order of the structure's list, and are given only where an element's atoms differ by 0.05 e or more.", "A Bader charge is not an oxidation state: in a salt it's usually smaller, and in an alloy it also counts how the atoms share the space.", "Our own script averages the atoms' charges, and gives any maximum of the density on a bond between two like atoms of a non-metal or metalloid to those atoms.", "The remaining notes are on the crystal's structure and ground state.", "In a crystal of molecules, the gap in r²SCAN+rVV10 was typically 35 to 45% narrower than by G₀W₀ in our tests."], "values": {"mean_charges_e": {"C": 0.42, "H": 0.31, "O": -1.25, "N": -1.11}, "charges_of_unlike_sites_e": {"C1": 0.55, "C2": -0.04, "C3": 1.52, "C4": -0.02, "C5": -0.04, "C6": 0.55, "H1": 0.09, "H2": 0.54, "H3": 0.1, "H4": 0.11, "H5": 0.62, "H6": 0.62, "H7": 0.11, "N1": -0.91, "N2": -1.31}, "mean_basin_volumes_Å3": {"C": 9.6, "H": 4.2, "O": 17.4, "N": 13.7}}, "structure": {"cell": {"a": 23.927, "b": 27.971, "c": 3.604}, "sites": [["C", "16b", 0.0015, 0.1921, 0], ["C", "16b", 0.0095, 0.1074, 0.9218], ["C", "16b", 0.0173, 0.4406, 0.4376], ["C", "16b", 0.023, 0.3528, 0.5082], ["C", "16b", 0.0655, 0.1145, 0.831], ["C", "16b", 0.0861, 0.1608, 0.8309], ["H", "16b", 0.0232, 0.2763, 0.5625], ["H", "16b", 0.0524, 0.0238, 0.6921], ["H", "16b", 0.0668, 0.3568, 0.578], ["H", "16b", 0.0931, 0.0853, 0.7599], ["H", "16b", 0.1005, 0.4968, 0.7608], ["H", "16b", 0.1045, 0.2501, 0.8136], ["H", "16b", 0.1293, 0.1675, 0.7586], ["O", "16b", 0.0648, 0.4456, 0.5654], ["O", "16b", 0.1157, 0.0189, 0.4446], ["N", "16b", 0.0124, 0.0223, 0.8039], ["N", "16b", 0.0552, 0.1992, 0.9141]], "relaxed_in": "r²SCAN+rVV10", "starting_structure": "a measured one from the Crystallography Open Database"}, "ground_state": {"method": "r²SCAN+rVV10", "program": "our DFT code", "energy_above_hull_meV_per_atom": 210, "magnetic_order": "none"}, "run_times": {"this_property": ["Our DFT code, r²SCAN+rVV10 single point with Bader charges (68 atoms, 80 k-points): 60 s on 16 vCPUs (Intel Xeon)."]}}